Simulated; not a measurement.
{"formula": "SrH4P2O6", "space_group": "P-1", "property": "phonon spectrum", "method": {"name": "harmonic phonons by finite displacements in r²SCAN+rVV10", "program": "The DFT code for the forces and phonopy 4.13 for the interpolation, with our own scripts for the force constants and sums", "known_error": "In our tests of r²SCAN on insulators without moments, the highest optical frequency at Γ, without any longitudinal shift, was typically 1.3% from the measured one (91 crystals) and the entropy at 298 K 1.2% (62), with nine in ten within about 6 and 4%, but one soft polar mode was 30% too low."}, "notes": ["The force constants are from frozen waves at 8 distinct wavevectors, on a superlattice that is at least 11 Å across.", "The LO–TO splitting is from Born charges and ε∞ found by perturbation theory with r²SCAN.", "The optical frequencies at Γ are without the shift of the longitudinal modes.", "The sums over the modes are given whether or not the crystal survives to each temperature, and leave out anharmonicity and thermal expansion.", "An instability between the calculated wavevectors could be missed, as could a weak one to a uniform strain.", "The Debye temperature is that of a Debye spectrum with the same mean frequency, and can lie far from the usual one, which rests on the sound waves.", "The dispersion's lines are in the reciprocal axes of the conventional cell, and run from Γ up to the wave that doubles the primitive cell. A point with * is interpolated, which is least sure for the lowest branches, and can make a real mode imaginary. At ζ = 0 the longitudinal modes have their shift for that direction.", "Wavevectors q are in the reciprocal axes of the conventional cell.", "The remaining notes are on the crystal's structure and ground state.", "The gap in r²SCAN+rVV10 is typically 20 to 30% too narrow, by our tests."], "caution": "Some of these results are doubtful; see the notes after them.", "structure": {"cell": {"a": 5.801, "b": 7.171, "c": 7.777, "alpha": 96.42, "beta": 104.84, "gamma": 107.02}, "sites": [["Sr", "2i", 0.1649, 0.2872, 0.4588], ["H", "2i", 0.0895, 0.7305, 0.0809], ["H", "2i", 0.2668, 0.0328, 0.942], ["H", "2i", 0.3481, 0.6045, 0.9469], ["H", "2i", 0.4397, 0.0503, 0.7099], ["P", "2i", 0.1735, 0.7623, 0.2708], ["P", "2i", 0.4511, 0.7259, 0.8377], ["O", "2i", 0.0736, 0.5717, 0.3326], ["O", "2i", 0.0978, 0.928, 0.3506], ["O", "2i", 0.275, 0.1395, 0.0386], ["O", "2i", 0.2891, 0.8567, 0.7847], ["O", "2i", 0.4734, 0.82, 0.3193], ["O", "2i", 0.4862, 0.6018, 0.6842]], "relaxed_in": "r²SCAN+rVV10", "starting_structure": "a measured one from the Crystallography Open Database"}, "values": {"has_imaginary_modes": false, "highest_frequency_cm-1": 3301, "optical_frequencies_at_gamma_cm-1": [77, 97, 100, 104, 115, 117, 123, 131, 137, 144, 145, 150, 153, 160, 164, 166, 173, 186, 189, 196, 204, 217, 218, 229, 236, 247, 257, 423, 433, 434, 453, 455, 463, 465, 473, 536, 537, 550, 560, 721, 757, 833, 852, 883, 888, 912, 930, 999, 1005, 1007, 1010, 1015, 1020, 1027, 1032, 1037, 1050, 1094, 1096, 1128, 1136, 1162, 1177, 1191, 1220, 1256, 1258, 2482, 2487, 2492, 2498, 3029, 3034, 3205, 3256], "highest_longitudinal_frequency_at_gamma_cm-1": 3301, "frequencies_at_zone_boundary_cm-1": {"q = (0, 0, 1/2)": [30, 51, 65, 74, 86, 97, 111, 111, 116, 126, 128, 139, 142, 145, 147, 152, 160, 162, 164, 170, 182, 182, 205, 209, 225, 227, 237, 240, 251, 251, 425, 434, 434, 451, 452, 464, 471, 472, 541, 550, 556, 562, 750, 751, 830, 851, 887, 891, 913, 930, 1000, 1005, 1008, 1010, 1014, 1022, 1029, 1031, 1039, 1061, 1096, 1097, 1133, 1136, 1168, 1178, 1202, 1219, 1256, 1259, 2485, 2487, 2492, 2498, 3035, 3038, 3206, 3271], "q = (1/2, 0, 1/2)": [47, 70, 70, 80, 92, 95, 104, 105, 125, 126, 129, 137, 138, 144, 146, 149, 163, 166, 168, 171, 183, 185, 205, 207, 210, 220, 226, 241, 244, 259, 427, 433, 433, 454, 458, 461, 471, 479, 544, 547, 552, 554, 730, 746, 826, 857, 891, 894, 921, 928, 998, 1002, 1007, 1007, 1015, 1021, 1024, 1035, 1045, 1062, 1098, 1120, 1128, 1140, 1165, 1167, 1195, 1220, 1266, 1279, 2484, 2485, 2494, 2496, 3039, 3045, 3207, 3253], "q = (0, 1/2, 1/2)": [47, 70, 78, 86, 91, 100, 104, 110, 111, 131, 134, 139, 142, 151, 158, 160, 163, 163, 169, 173, 184, 187, 190, 203, 207, 212, 225, 238, 254, 273, 421, 429, 436, 451, 455, 456, 469, 484, 544, 551, 552, 560, 748, 749, 827, 851, 883, 891, 916, 935, 1000, 1002, 1009, 1010, 1010, 1024, 1025, 1032, 1038, 1058, 1093, 1096, 1130, 1143, 1170, 1185, 1201, 1233, 1254, 1266, 2484, 2488, 2492, 2498, 3040, 3054, 3207, 3268], "q = (1/2, 1/2, 1/2)": [54, 68, 84, 94, 97, 98, 102, 114, 126, 126, 131, 131, 138, 147, 150, 150, 161, 163, 172, 175, 182, 188, 207, 210, 214, 215, 224, 233, 246, 264, 423, 433, 433, 451, 452, 463, 469, 475, 543, 549, 551, 552, 730, 747, 827, 857, 890, 891, 923, 926, 997, 1004, 1005, 1008, 1008, 1020, 1024, 1037, 1044, 1067, 1100, 1100, 1129, 1134, 1173, 1174, 1180, 1241, 1268, 1284, 2483, 2485, 2493, 2496, 3033, 3040, 3206, 3263], "q = (0, 1/2, 0)": [55, 60, 75, 78, 104, 105, 109, 114, 116, 131, 132, 139, 145, 152, 153, 156, 158, 161, 169, 176, 184, 186, 200, 203, 207, 210, 218, 240, 252, 273, 422, 426, 435, 454, 456, 460, 474, 479, 536, 541, 559, 560, 723, 759, 832, 854, 887, 888, 919, 934, 1000, 1002, 1009, 1010, 1012, 1022, 1026, 1035, 1035, 1055, 1090, 1096, 1132, 1135, 1174, 1203, 1209, 1224, 1258, 1264, 2483, 2486, 2493, 2498, 3040, 3046, 3205, 3294], "q = (1/2, 0, 0)": [57, 76, 76, 87, 93, 96, 102, 106, 114, 115, 129, 139, 140, 149, 149, 150, 160, 167, 169, 173, 179, 190, 193, 201, 214, 222, 228, 235, 251, 258, 427, 431, 433, 454, 456, 463, 478, 481, 540, 541, 556, 556, 718, 753, 842, 847, 889, 896, 921, 931, 998, 1001, 1007, 1008, 1015, 1022, 1024, 1038, 1041, 1063, 1096, 1127, 1130, 1140, 1162, 1169, 1177, 1226, 1264, 1285, 2483, 2485, 2494, 2496, 3038, 3040, 3206, 3256], "q = (1/2, 1/2, 0)": [57, 71, 78, 84, 96, 102, 105, 111, 121, 128, 133, 136, 137, 140, 154, 156, 165, 167, 169, 178, 181, 196, 196, 204, 216, 217, 229, 232, 245, 260, 424, 430, 433, 453, 460, 465, 467, 470, 540, 541, 551, 556, 718, 752, 842, 846, 889, 892, 924, 926, 997, 1004, 1006, 1007, 1011, 1020, 1026, 1038, 1041, 1068, 1094, 1108, 1132, 1132, 1158, 1180, 1207, 1221, 1264, 1295, 2483, 2485, 2493, 2496, 3032, 3038, 3206, 3262]}, "dispersion_cm-1": {"(ζ, 0, 0)": {"ζ = 0": [0, 0, 0, 77, 97, 100, 104, 115, 119, 123, 132, 137, 144, 145, 151, 155, 164, 165, 173, 182, 186, 190, 196, 204, 217, 220, 236, 237, 247, 261, 423, 433, 434, 455, 457, 463, 470, 490, 537, 537, 555, 560, 721, 757, 833, 852, 888, 897, 926, 930, 1001, 1005, 1008, 1010, 1015, 1021, 1027, 1033, 1037, 1061, 1094, 1122, 1128, 1136, 1163, 1186, 1191, 1220, 1256, 1265, 2482, 2487, 2493, 2497, 3034, 3042, 3205, 3259], "ζ = 1/4*": [34, 45, 67, 79, 94, 96, 102, 111, 122, 124, 130, 137, 140, 145, 148, 153, 159, 166, 172, 177, 180, 191, 195, 206, 217, 218, 232, 238, 249, 259, 425, 433, 433, 454, 457, 463, 473, 486, 538, 540, 554, 559, 720, 755, 837, 850, 888, 897, 924, 930, 999, 1003, 1007, 1009, 1015, 1022, 1026, 1035, 1040, 1063, 1095, 1125, 1128, 1137, 1162, 1178, 1183, 1223, 1260, 1276, 2482, 2486, 2493, 2497, 3037, 3040, 3205, 3258], "ζ = 1/2": [57, 76, 76, 87, 93, 96, 102, 106, 114, 115, 129, 139, 140, 149, 149, 150, 160, 167, 169, 173, 179, 190, 193, 201, 214, 222, 228, 235, 251, 258, 427, 431, 433, 454, 456, 463, 478, 481, 540, 541, 556, 556, 718, 753, 842, 847, 889, 896, 921, 931, 998, 1001, 1007, 1008, 1015, 1022, 1024, 1038, 1041, 1063, 1096, 1127, 1130, 1140, 1162, 1169, 1177, 1226, 1264, 1285, 2483, 2485, 2494, 2496, 3038, 3040, 3206, 3256]}, "(0, ζ, 0)": {"ζ = 0": [0, 0, 0, 77, 97, 102, 104, 115, 117, 123, 132, 137, 144, 145, 150, 154, 161, 164, 173, 179, 186, 190, 196, 204, 217, 226, 236, 246, 247, 257, 423, 433, 434, 455, 457, 463, 470, 475, 537, 539, 560, 560, 723, 757, 833, 855, 887, 888, 922, 930, 1000, 1005, 1010, 1010, 1015, 1021, 1027, 1034, 1037, 1051, 1094, 1096, 1129, 1136, 1177, 1191, 1215, 1220, 1256, 1270, 2482, 2487, 2493, 2497, 3034, 3047, 3205, 3296], "ζ = 1/4*": [31, 41, 70, 76, 96, 100, 105, 114, 117, 127, 131, 138, 143, 150, 151, 155, 160, 165, 170, 175, 184, 191, 198, 200, 216, 220, 221, 245, 251, 266, 422, 430, 434, 454, 457, 460, 474, 477, 537, 540, 559, 560, 723, 758, 833, 854, 887, 888, 920, 932, 1000, 1004, 1009, 1010, 1013, 1021, 1026, 1034, 1036, 1053, 1092, 1096, 1130, 1135, 1176, 1196, 1213, 1221, 1257, 1267, 2482, 2486, 2493, 2498, 3037, 3046, 3205, 3295], "ζ = 1/2": [55, 60, 75, 78, 104, 105, 109, 114, 116, 131, 132, 139, 145, 152, 153, 156, 158, 161, 169, 176, 184, 186, 200, 203, 207, 210, 218, 240, 252, 273, 422, 426, 435, 454, 456, 460, 474, 479, 536, 541, 559, 560, 723, 759, 832, 854, 887, 888, 919, 934, 1000, 1002, 1009, 1010, 1012, 1022, 1026, 1035, 1035, 1055, 1090, 1096, 1132, 1135, 1174, 1203, 1209, 1224, 1258, 1264, 2483, 2486, 2493, 2498, 3040, 3046, 3205, 3294]}, "(0, 0, ζ)": {"ζ = 0": [0, 0, 0, 77, 97, 104, 105, 115, 117, 123, 131, 137, 144, 145, 150, 154, 163, 164, 171, 173, 186, 189, 196, 215, 217, 222, 236, 237, 247, 259, 424, 433, 434, 455, 455, 463, 468, 475, 537, 545, 560, 563, 742, 757, 833, 853, 888, 890, 913, 930, 1000, 1005, 1007, 1010, 1015, 1023, 1027, 1032, 1037, 1062, 1094, 1098, 1133, 1136, 1167, 1190, 1191, 1220, 1256, 1260, 2485, 2487, 2493, 2497, 3034, 3039, 3205, 3273], "ζ = 1/4*": [21, 32, 43, 76, 95, 103, 106, 111, 116, 128, 131, 134, 142, 146, 150, 152, 158, 163, 169, 175, 182, 185, 201, 211, 221, 225, 235, 241, 246, 257, 424, 433, 434, 453, 454, 463, 469, 474, 539, 547, 558, 562, 745, 756, 831, 852, 888, 891, 913, 930, 1000, 1005, 1007, 1010, 1014, 1023, 1028, 1031, 1038, 1062, 1095, 1098, 1133, 1136, 1167, 1182, 1199, 1219, 1256, 1259, 2485, 2487, 2492, 2498, 3035, 3038, 3205, 3272], "ζ = 1/2": [30, 51, 65, 74, 86, 97, 111, 111, 116, 126, 128, 139, 142, 145, 147, 152, 160, 162, 164, 170, 182, 182, 205, 209, 225, 227, 237, 240, 251, 251, 425, 434, 434, 451, 452, 464, 471, 472, 541, 550, 556, 562, 750, 751, 830, 851, 887, 891, 913, 930, 1000, 1005, 1008, 1010, 1014, 1022, 1029, 1031, 1039, 1061, 1096, 1097, 1133, 1136, 1168, 1178, 1202, 1219, 1256, 1259, 2485, 2487, 2492, 2498, 3035, 3038, 3206, 3271]}}, "density_of_states": {"bin_width_cm-1": 200, "percent_of_modes": [29, 9, 15, 3, 9, 20, 4, 0, 0, 0, 0, 0, 5, 0, 0, 3, 3]}, "mean_frequency_cm-1": 791, "mean_frequency_by_element_cm-1": {"Sr": 139, "H": 1536, "P": 575, "O": 476}, "debye_temperature_of_the_mean_frequency_K": 1518, "widest_gap_cm-1": 1187, "branch_groups": [{"branches": 30, "range_cm-1": [0, 273], "kinetic_energy_percent": {"O": 60, "Sr": 20, "P": 17}}, {"branches": 3, "range_cm-1": [421, 436], "kinetic_energy_percent": {"O": 80, "P": 11}}, {"branches": 5, "range_cm-1": [449, 490], "kinetic_energy_percent": {"O": 82, "P": 14}}, {"branches": 4, "range_cm-1": [536, 565], "kinetic_energy_percent": {"O": 57, "P": 40}}, {"branches": 2, "range_cm-1": [718, 759], "kinetic_energy_percent": {"H": 91}}, {"branches": 2, "range_cm-1": [826, 857], "kinetic_energy_percent": {"H": 92}}, {"branches": 2, "range_cm-1": [883, 898], "kinetic_energy_percent": {"O": 68, "P": 26}}, {"branches": 2, "range_cm-1": [912, 936], "kinetic_energy_percent": {"O": 73, "P": 23}}, {"branches": 10, "range_cm-1": [997, 1079], "kinetic_energy_percent": {"H": 74, "O": 18}}, {"branches": 4, "range_cm-1": [1090, 1143], "kinetic_energy_percent": {"O": 51, "H": 30, "P": 19}}, {"branches": 4, "range_cm-1": [1158, 1241], "kinetic_energy_percent": {"O": 43, "P": 33, "H": 24}}, {"branches": 2, "range_cm-1": [1254, 1295], "kinetic_energy_percent": {"H": 77, "O": 12, "P": 11}}, {"branches": 4, "range_cm-1": [2482, 2498], "kinetic_energy_percent": {"H": 97}}, {"branches": 2, "range_cm-1": [3029, 3076], "kinetic_energy_percent": {"H": 93}}, {"branches": 1, "range_cm-1": [3204, 3207], "kinetic_energy_percent": {"H": 94}}, {"branches": 1, "range_cm-1": [3253, 3301], "kinetic_energy_percent": {"H": 94}}], "zero_point_energy_meV_per_atom": 147.2, "vibrational_free_energy_meV_per_atom": {"50 K": 147, "100 K": 145, "200 K": 137, "298 K": 124, "600 K": 58, "1000 K": -74}, "vibrational_entropy_J_per_K_mol_atoms": {"50 K": 1.4, "100 K": 4.6, "200 K": 10.6, "298 K": 15.3, "600 K": 26.5, "1000 K": 36.7}, "isochoric_heat_capacity_J_per_K_mol_atoms": {"50 K": 2.9, "100 K": 6.6, "200 K": 10.5, "298 K": 13.3, "600 K": 18.6, "1000 K": 21.5}, "isochoric_specific_heat_at_298_K_J_per_g_K": 0.691, "mean_on_site_force_constant_N_per_m": {"Sr": 123, "H": 189, "P": 992, "O": 387}, "rms_displacement_along_one_axis_at_298_K_Å": {"Sr": 0.104, "H": 0.177, "P": 0.105, "O": 0.133}, "rms_displacement_along_one_axis_at_0_K_Å": {"Sr": 0.042, "H": 0.133, "P": 0.049, "O": 0.068}, "rms_displacement_by_axis_at_298_K_Å": {"Sr": {"a": 0.096, "b": 0.086, "c": 0.126}, "H": {"a": 0.182, "b": 0.177, "c": 0.175}, "P": {"a": 0.102, "b": 0.095, "c": 0.116}, "O": {"a": 0.121, "b": 0.119, "c": 0.156}}}, "ground_state": {"method": "r²SCAN+rVV10", "program": "dft", "energy_above_hull_meV_per_atom": 5, "magnetic_order": "none"}, "notes_on_the_results": {"notes": ["The zone's boundary is listed only where a wave doubles the cell. The softest mode there has 40% of its kinetic energy on Sr, 35% on O and 23% on P.", "The displacements are rough, since they rest on long waves that slide layers, chains or molecules past one another."]}, "run_times": {"this_property": ["r²SCAN+rVV10 single point, 352 runs: from 6 s (26 atoms, 48 k-points) to 24 s (52 atoms, 24 k-points) on 16 vCPUs (AMD EPYC), summing to 90 min.", "r²SCAN DFPT permittivity and Born charges with their ground state (26 atoms, 36 k-points, further k-points of its own for the field's response): 13 s on 16 vCPUs (AMD EPYC).", "phonopy, phonon spectrum and thermal properties from given force constants (26 atoms): 14 s on 4 vCPUs (AMD EPYC).", "phonopy, phonon density of states from given force constants (26 atoms): 6 s on 4 vCPUs (AMD EPYC).", "phonopy, phonon dispersion from given force constants (26 atoms): 2 s on 4 vCPUs (AMD EPYC).", "Together these used 24 vCPU-hours."]}}